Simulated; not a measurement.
{"film": "amorphous In–Zn oxide (In:Zn = 1:5)", "defect": "two H in an oxygen vacancy", "series": "Pairs of H in oxygen vacancies in amorphous In–Zn oxide (In:Zn = 1:5), from site to site", "method": "Plane-wave PAW DFT in our DFT code, at the one k-point (¼, ¼, ¼) and at the film's own fixed lattice. r²SCAN found the structures, with the middle of a smooth cutoff at 330 eV in the searches and then at 540 eV. HSE06, DD-PBE0 and HISS are single points at those structures, at 510 eV. DD-PBE0 has 1/ε∞ = 0.253 of exact exchange, by the film's calculated ε∞, and HISS is a double range-separated hybrid. An even number of electrons was relaxed without spin, and then tested for a lower magnetic state in r²SCAN, but in the hybrids only at saddles with a narrow gap. \"HSE06, relaxed\" is no single point, but has each structure converged again in HSE06. At each charge DFT relaxed starting structures about the site, and for a full shell that stayed there a learned potential proposed more. The lowest form at the site was taken, which needn't be the lowest in the cell. Where hops were searched, it then settled, step by step, into any lower minimum that it reaches with its electrons kept, either over less than 0.2 eV or, if that minimum is no hop away, by a way no higher than its lowest hop. Values are for the settled form unless they say otherwise. At charge 0 only forms with both H on metals were searched, and others may lie lower. At +2, which was searched less widely, the pair is H₂, or one H on metal with a hydroxyl near it. A formation energy has the Fermi level at the conduction edge, counts O from ½O₂ and H from ½H₂ at rest, and has Kumagai and Oba's correction for a charge's images. A level (q/q′) is the Fermi level at which those charges tie. Levels are counted from the same method's conduction edge in the perfect cell, with its atoms at rest, so a negative one is in the gap and a positive one in the band. That edge is at Γ, from a 2×2×2 mesh. Electrons that spread over more than a quarter of the atoms are the band's, and give no value. Atoms' shares and charges, lengths and harmonic wavenumbers are r²SCAN's. A free energy adds the ideal gas and three modes for each atom that comes or goes, and no other change in the film's vibrations or edges. To see whether the glass itself had relaxed, each full shell's form was undone, with any missing O put back in the best of up to 25 holes. A form one hop away wasn't, and may include such a gain. It's the end of one of the lowest few hops, and others may end lower. In, Ga and Zn count as bonded to O within 2.65, 2.35 and 2.5 Å, and to H within 2.45, 2.2 and 2.25. A bond to O is broken or made if it passes that by 0.15 Å on both sides. Coordinates are in Å from the O, the vacant site, the H or the middle of two H.", "film's_making": "The film is modelled by 6 cubic, periodic and stoichiometric cells of 150 atoms, with no surface and no hydrogen of their own. A learned potential cooled each from a melt, at 30 K/ps from 1,900 to 700 K, at no pressure. Most compositions were cooled more slowly, but those like this one then tend to crystallise. 2 more of this film's cells were dropped for beginning to crystallise. r²SCAN relaxed the cells to zero pressure, though a cube keeps a shear stress of about 1 GPa, and aged them: it put a vacancy (neutral, and +2) or a proton at each O, or a hydride beside each metal atom, relaxed, undid that and relaxed again, and kept any form that was over 0.04 eV lower with no O–O or metal–metal bond. A wider search can still find lower ones. A sputtered or ALD film isn't made so, and its structure may differ.", "known_errors": "At 34 sites r²SCAN's search was repeated with twice the effort and another seed. Of their 60 forms, 49 kept their energy within 0.05 eV. Seven came out lower, by up to 0.4 eV (about 30% of r²SCAN's gap), and four higher, by up to 0.75. Forms in five compositions were relaxed again in cells eight times as large, in r²SCAN at the lower cutoff and with no new search. Some bare vacancies then gave their electrons to the band, and fell by 0.4 to 1.5 eV (30% of r²SCAN's gap or more), so the small cell can hold forms that a film wouldn't. They were all three neutral ones whose filled level lay within 0.3 eV of the conduction edge, three of 13 from there to 0.7, and seven of nine at +1 within 0.6, but none of 13 deeper forms. With electrons kept at the defect, 39 levels moved by 0.05 eV (root mean square; 4% of that gap), and 81 formation energies by 0.06, but 20 others, in which more than five atoms move over 0.5 Å, by 0.18 (15%). At the same structures, 16 r²SCAN levels differed in VASP by 0.04 eV, and 40 formation energies by 0.07 (root mean squares; 3 and 5% of the gap). From each method's conduction edge, 29 levels lay on average 0.57 eV higher in r²SCAN than in the RPA with G₀W₀'s edge, and 0.40 higher in HSE06 (19 and 14% of G₀W₀'s gap). DD-PBE0's and HISS's differed from the RPA's by 2 and 5% of it (root mean squares), though their gaps are 17% wider.", "lab_check": "We found no measured thermodynamic level or formation energy of this defect in an amorphous film, so those and their trends with composition are unchecked. HSE06's gap of amorphous InGaZnO₄ is 21% under measured ones, and DD-PBE0's and HISS's are 8 to 9% over.", "cell": {"atoms": "In12 Zn60 O78", "side_Å": 12.29, "film's_density_g/cm³": 5.92}, "site": "cell 4, site 113 (Zn4), an O that was chosen at random, apart from its cell's others", "that_O_in_the_perfect_film": {"its_metals_(and_how_many_O_each_has)": "Zn at 1.94 Å (4 O), Zn at 1.94 Å (4 O), Zn at 2.03 Å (4 O), Zn at 2.14 Å (5 O)", "Bader_charge_e": -1.3, "electron's_potential_energy_over_the_mean_at_O_eV": 0.49, "atoms_within_3.5_Å_xyz": "O 0.00 0.00 0.00; Zn 1.62 0.76 0.74; Zn 0.19 -0.16 -1.93; Zn -1.28 1.50 -0.49; Zn -1.77 -0.95 0.76; O -2.66 0.04 -0.65; O -0.67 -2.62 1.03; O -1.46 -0.01 2.54; In 0.27 -1.24 2.64; O 1.20 0.72 2.62; O -0.87 -1.72 -2.38; O -0.91 1.74 -2.35; O 3.05 -0.52 0.31; O 1.62 2.66 0.08; O -1.44 2.73 0.96; O 1.79 0.53 -2.65; Zn -0.52 -3.18 -1.11; Zn 2.40 2.00 -1.57"}, "cell's_gap_eV": {"r²SCAN": 0.86, "HSE06": 1.97, "DD-PBE0": 2.69, "HISS": 2.86, "HSE06, relaxed": 2.02}, "calculated_static_permittivity_in_the_correction": 12.1, "charges": [{"charge": "+2", "starting_structures": "31, of which 4 went to another place or bonding", "hydrogen_is": "one H on metal and a hydroxyl", "hydrogen": [{"nearest_O_Å": 2.76, "its_metals": "Zn at 1.80 Å (3 O), Zn at 1.81 Å (3 O), Zn at 1.89 Å (3 O)", "other_H_Å": 2.743, "Bader_charge_e": -0.47}, {"nearest_O_Å": 1.026, "next_O_Å": 1.5, "between_those_O_Å": 2.5, "nearest_O's_metals": "Zn at 1.96 Å (3 O), Zn at 2.02 Å (4 O), Zn at 2.04 Å (4 O)", "other_H_Å": 2.743, "Bader_charge_e": 0.62}], "from_the_chosen_site_Å": 1.67, "film's_change": {"furthest_move": "O by 0.93 Å", "move_over_0.5_Å": "2 O and 2 Zn", "bonds_broken": "5 Zn–O", "bonds_made": "1 Zn–O"}, "atoms_within_3.5_Å_xyz": "H 0.23 -0.79 1.10; H -0.23 0.79 -1.10; Zn -1.21 0.30 0.98; O 1.15 0.23 -1.30; O -1.23 0.88 -0.90; Zn 0.74 -1.51 -0.57; Zn 1.55 -0.12 2.14; Zn 2.37 1.17 -0.16; O 1.54 1.75 1.49; O -2.55 -1.10 0.91; O -0.80 -2.65 -0.95; Zn -1.79 -0.16 -2.53; O -1.45 1.67 2.30; Zn 0.68 3.20 0.23", "H's_wavenumbers_cm⁻¹": [2547, 1304, 1171, 1105, 974, 756], "formation_energy_eV": {"r²SCAN": 1.45, "HSE06": 1.59, "DD-PBE0": 2.22, "HISS": 2.32, "HSE06, relaxed": 1.65}, "of_which_the_images'_correction_in_r²SCAN_eV": 0.45, "to_add_for_a_free_energy_eV": {"for its O, against 0.2 bar of O₂": {"100 °C": -0.39}, "for its H, against 0.05 bar of H₂": {"100 °C": 0.72}, "note": "Those two gases can't be in equilibrium together. In H₂, water sets a far lower potential for O, which wasn't calculated."}}, {"charge": "+1", "starting_structures": "2, of which 1 trapped their charge elsewhere in the film and 1 gave electrons to the conduction band", "no_form": "r²SCAN found none here, and the hybrids weren't tried."}, {"charge": "0", "starting_structures": "39, of which 1 went to another place or bonding", "hydrogen_is": "two H on metals", "hydrogen": [{"nearest_O_Å": 2.714, "its_metals": "Zn at 1.71 Å (3 O), Zn at 1.80 Å (2 O), Zn at 1.86 Å (3 O)", "other_H_Å": 2.432, "Bader_charge_e": -0.46}, {"nearest_O_Å": 2.592, "its_metals": "Zn at 1.66 Å (2 O), Zn at 1.69 Å (3 O)", "other_H_Å": 2.432, "Bader_charge_e": -0.43}], "from_the_chosen_site_Å": 0.86, "film's_change": {"furthest_move": "O by 1.17 Å", "move_over_0.5_Å": "2 O and 3 Zn", "bonds_broken": "3 Zn–O", "bonds_made": "1 Zn–O"}, "H's_wavenumbers_cm⁻¹": [1538, 1319, 1153, 1088, 730, 650], "formation_energy_eV": {"r²SCAN": 3.06, "HSE06": 2.85, "DD-PBE0": 2.84, "HISS": 2.82, "HSE06, relaxed": 2.85}, "to_add_for_a_free_energy_eV": {"for its O, against 0.2 bar of O₂": {"100 °C": -0.39}, "for its H, against 0.05 bar of H₂": {"100 °C": 0.63}, "note": "Those two gases can't be in equilibrium together. In H₂, water sets a far lower potential for O, which wasn't calculated."}}], "level_(+2/0)_from_the_conduction_edge_eV": {"r²SCAN": 0.81, "HSE06": 0.63, "DD-PBE0": 0.31, "HISS": 0.25, "HSE06, relaxed": 0.6}, "stable_charge_at_the_conduction_edge,_before_any_hop": {"r²SCAN": "+2", "HSE06": "+2", "DD-PBE0": "+2", "HISS": "+2", "HSE06, relaxed": "+2"}, "those_methods_agree_on_it": true, "formation_energy_of_this_site's_vacancy_with_no_H,_before_any_settling_elsewhere,_by_charge_eV": {"+2": {"r²SCAN": 2.26, "HSE06": 2.43, "DD-PBE0": 3.07, "HISS": 3.25, "HSE06, relaxed": 2.5}, "0": {"r²SCAN": 3.36, "HSE06": 3.19, "DD-PBE0": 3.21, "HISS": 3.64, "HSE06, relaxed": 3.18}}, "energy_of_filling_it_from_H₂,_for_each_H,_with_electrons_at_the_conduction_edge_eV": {"from charge 0 to 0": {"r²SCAN": -0.15, "HSE06": -0.17, "DD-PBE0": -0.19, "HISS": -0.41, "HSE06, relaxed": -0.17}, "from charge +2 to 0": {"r²SCAN": 0.4, "HSE06": 0.21, "DD-PBE0": -0.11, "HISS": -0.22, "HSE06, relaxed": 0.17}}, "notes": ["At charge +2, the film doesn't go back once the defect is undone, but in r²SCAN stays 0.06 eV over where it began."], "note_on_the_runs": "A run of rough relaxations has up to four, with the time of all and the steps of the longest.", "run_times": ["rough r²SCAN relaxations of a search, in our DFT code, 35 runs (150 to 151 atoms): 59 to 1,510 s each on 4 vCPUs (AMD EPYC, Intel Xeon).", "relaxations with a learned potential, and not DFT, 2 runs (151 atoms): 4 to 6 s each on one shared H100.", "r²SCAN relaxation and single point, in our DFT code, 4 runs (150 to 151 atoms): 255 to 327 s each on 8 vCPUs (AMD EPYC, Intel Xeon).", "single points in HSE06, DD-PBE0, HISS, with the search for lower states, in our DFT code, 2 runs (151 atoms): 41 to 45 s each on one H100.", "HSE06 relaxation and single point, in our DFT code, 2 runs (151 atoms): 21 to 32 s each on one H100.", "r²SCAN force constants by finite differences, in our DFT code, 3 runs (150 to 151 atoms): 245 to 615 s each on 8 vCPUs (AMD EPYC, Intel Xeon).", "the molecule O₂ in each method, in our DFT code (2 atoms): 44 s on one H200.", "the molecule H₂ in each method, in our DFT code (2 atoms): 64 s on one H200.", "rough r²SCAN relaxations of a search, in our DFT code (150 atoms): 9 s on one H200.", "r²SCAN relaxation and single point, in our DFT code (150 atoms): 10 s on one H200.", "single points in HSE06, DD-PBE0, HISS, with the search for lower states, in our DFT code (150 atoms): 34 s on one H200.", "HSE06 relaxation and single point, in our DFT code (150 atoms): 20 s on one H200.", "single points in r²SCAN, HSE06, DD-PBE0, HISS, with the search for lower states, in our DFT code (150 atoms): 89 s on one H200.", "single points in HSE06, with the search for lower states, in our DFT code (150 atoms): 38 s on one H200."]}